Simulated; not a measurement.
{"series": "WOF* → WF* + O*, on the clean faces of conductors", "what_changes": "the face", "about": "These values are gathered from the members' own records, and the series may have further members that aren't given here. A pair of members is compared in the methods that have both. The methods disagree on it if two put it in opposite orders, each by more than any stated margin, and it's otherwise too close to tell if one is within that margin. Signs are counted likewise. A percentage is null where the mean size is within the margin. Agreement between methods doesn't show that they're right.", "quantities": [{"quantity": "the reaction's energy, in eV", "methods_and_checks": ["Plane-wave PAW DFT. rev-vdW-DF2 made the structures and vibrations, from starts that learned potentials proposed, and r²SCAN+rVV10, optB88-vdW and RPBE are single points on those structures. optB88-vdW is close kin to rev-vdW-DF2, so their agreement shows little, and RPBE has no dispersion, so it binds large fragments too weakly. A star marks what is adsorbed. Each fragment is alone in its cell on a clean face, where a film that grows is crowded and rough. Energies are electronic, with no zero-point energy unless they say so. Against 9 binding energies of H, O and small molecules on Ru, Rh and Ir, derived from measurements, the mean absolute error was 0.33 eV (29% of the mean size) in rev-vdW-DF2, 0.49 (43%) in r²SCAN+rVV10, 0.33 (29%) in optB88-vdW and 0.29 (25%) in RPBE. In rev-vdW-DF2, all of them were too strong. RPBE's error is mostly that of NH₃ and two alkanes, which it binds too weakly or not at all. In rev-vdW-DF2, 7 differences between them of over 0.2 eV (0.61 on average) were 25% off, and 100% had the right sign. So rev-vdW-DF2 missed our pass mark (0.2 eV and 25%, with differences under 50% off and 85% right in sign). Trends between faces are barely tested. No measured case had a halogen, a precursor or a large ligand, or was on Mo or a compound. In all 26 whole reactions that were checked against tabulated enthalpies (of metal halides, carbonyls and RuO₄), all four methods put the way from the gaseous precursor to the film too far uphill, by a mean 1.6 to 1.9 eV a molecule (47% to 57% of the mean size). Their spread doesn't show this error, and how it's shared among the steps is unknown."], "members": [{"member": "W(110)", "rev-vdW-DF2": -0.12, "r²SCAN+rVV10": -0.24, "optB88-vdW": -0.08, "RPBE": -0.06}, {"member": "tetragonal WSi₂(112)", "note": "O* moves distant atoms of the slab by up to 0.49 Å, so its energy may include a change of the face itself.", "rev-vdW-DF2": 0.06, "r²SCAN+rVV10": 0.02, "optB88-vdW": 0.05, "RPBE": 0.1}], "agreement": {"margin": 0.05, "all methods but RPBE": {"on_each_member's_sign": {"agree": 1, "disagree": 0, "too_close_to_tell": 1}, "on_each_pair's_order": {"agree": 1, "disagree": 0}}, "all methods": {"on_each_member's_sign": {"agree": 1, "disagree": 0, "too_close_to_tell": 1}, "on_each_pair's_order": {"agree": 1, "disagree": 0}}, "r²SCAN+rVV10 against rev-vdW-DF2": {"on_each_member's_sign": {"agree": 1, "disagree": 0, "too_close_to_tell": 1}, "on_each_pair's_order": {"agree": 1, "disagree": 0}, "mean_difference": -0.08, "mean_absolute_difference_as_percent_of_the_mean_size": 88.9, "mean_absolute_difference_in_changes_between_members_as_percent_of_their_mean_size": 44.4}, "optB88-vdW against rev-vdW-DF2": {"on_each_member's_sign": {"agree": 1, "disagree": 0, "too_close_to_tell": 1}, "on_each_pair's_order": {"agree": 1, "disagree": 0}, "mean_difference": 0.015, "mean_absolute_difference_as_percent_of_the_mean_size": 27.8, "mean_absolute_difference_in_changes_between_members_as_percent_of_their_mean_size": 27.8}, "RPBE against rev-vdW-DF2": {"on_each_member's_sign": {"agree": 2, "disagree": 0}, "on_each_pair's_order": {"agree": 1, "disagree": 0}, "mean_difference": 0.05, "mean_absolute_difference_as_percent_of_the_mean_size": 55.6, "mean_absolute_difference_in_changes_between_members_as_percent_of_their_mean_size": 11.1}}}, {"quantity": "the barrier, as the rise from the reactants to the highest of them, the top and the products, in eV", "methods_and_checks": ["Plane-wave PAW DFT. rev-vdW-DF2 made the structures and vibrations, from starts that learned potentials proposed, and r²SCAN+rVV10, optB88-vdW and RPBE are single points on those structures. optB88-vdW is close kin to rev-vdW-DF2, so their agreement shows little, and RPBE has no dispersion, so it binds large fragments too weakly. A star marks what is adsorbed. Each fragment is alone in its cell on a clean face, where a film that grows is crowded and rough. Energies are electronic, with no zero-point energy unless they say so. Against 15 barriers of small molecules on Ru, Rh, Ir and NiAl, derived from measurements (three are those of functionals that match molecular beams, one of them RPBE), the mean absolute error was 0.41 eV (46% of the mean size) in rev-vdW-DF2, 0.50 (55%) in r²SCAN+rVV10, 0.35 (39%) in optB88-vdW and 0.16 (18%) in RPBE. On average rev-vdW-DF2 put the 7 from the gas 0.56 eV (77%) too low, the 5 splittings on the surface 0.29 eV (31%) too low and the 3 recombinations 0.28 eV (22%) too high. In rev-vdW-DF2, 29 differences between them of over 0.2 eV (0.87 on average) were 58% off, and 86% had the right sign. So rev-vdW-DF2 missed our pass mark (0.2 eV and 25%, with differences under 50% off and 85% right in sign). RPBE met it. Trends between faces are barely tested. No measured case had a halogen, a precursor or a large ligand, or was on Mo or a silicide. In all 26 whole reactions that were checked against tabulated enthalpies (of metal halides, carbonyls and RuO₄), all four methods put the way from the gaseous precursor to the film too far uphill, by a mean 1.6 to 1.9 eV a molecule (47% to 57% of the mean size). Their spread doesn't show this error, and how it's shared among the steps is unknown."], "members": [{"member": "W(110)", "rev-vdW-DF2": 0.86, "r²SCAN+rVV10": 0.78, "optB88-vdW": 0.88, "RPBE": 0.94}, {"member": "tetragonal WSi₂(112)", "note": "O* moves distant atoms of the slab by up to 0.49 Å, so its energy may include a change of the face itself.", "rev-vdW-DF2": 1.26, "r²SCAN+rVV10": 1.4, "optB88-vdW": 1.22, "RPBE": 1.12}], "agreement": {"margin": 0.05, "all methods but RPBE": {"on_each_member's_sign": {"agree": 2, "disagree": 0}, "on_each_pair's_order": {"agree": 1, "disagree": 0}}, "all methods": {"on_each_member's_sign": {"agree": 2, "disagree": 0}, "on_each_pair's_order": {"agree": 1, "disagree": 0}}, "r²SCAN+rVV10 against rev-vdW-DF2": {"on_each_member's_sign": {"agree": 2, "disagree": 0}, "on_each_pair's_order": {"agree": 1, "disagree": 0}, "mean_difference": 0.03, "mean_absolute_difference_as_percent_of_the_mean_size": 10.4, "mean_absolute_difference_in_changes_between_members_as_percent_of_their_mean_size": 55.0}, "optB88-vdW against rev-vdW-DF2": {"on_each_member's_sign": {"agree": 2, "disagree": 0}, "on_each_pair's_order": {"agree": 1, "disagree": 0}, "mean_difference": -0.01, "mean_absolute_difference_as_percent_of_the_mean_size": 2.8, "mean_absolute_difference_in_changes_between_members_as_percent_of_their_mean_size": 15.0}, "RPBE against rev-vdW-DF2": {"on_each_member's_sign": {"agree": 2, "disagree": 0}, "on_each_pair's_order": {"agree": 1, "disagree": 0}, "mean_difference": -0.03, "mean_absolute_difference_as_percent_of_the_mean_size": 10.4, "mean_absolute_difference_in_changes_between_members_as_percent_of_their_mean_size": 55.0}}}]}